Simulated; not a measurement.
{"formula": "Mg5Au2Ga", "space_group": "Pbam", "property": "Mössbauer parameters", "of": {"nucleus": "197Au"}, "method": {"name": "r²SCAN", "program": "dft", "known_error": "Those of linear gold(I) were 11 to 38% too small, and those of square-planar gold(III) up to 1.9 mm/s off, most of all where the measured one is near zero."}, "notes": ["Spin–orbit coupling is left out, which can move the gradients at and beside Au. In our tests it moved some heavy elements' by next to nothing, and Bi's in Bi₂Se₃ by over half.", "The line was fitted to shifts from −1.47 to +2.45 mm/s, so one outside that range may be further off."], "structure": {"cell": {"a": 5.889, "b": 11.294, "c": 4.457}, "sites": [["Mg", "2a", 0, 0, 0], ["Mg", "4g", 0.1146, 0.2648, 0], ["Mg", "4h", 0.1716, 0.6099, 0.5], ["Au", "4h", 0.1411, 0.8601, 0.5], ["Ga", "2c", 0, 0.5, 0]], "relaxed_in": "r²SCAN", "starting_structure": "a calculated one from the Alexandria database"}, "values": {"sites": {"Au": {"isomer_shift_mm_per_s": null, "quadrupole_splitting_mm_per_s": -0.69, "Vzz_1e21_V_per_m2": -5.88, "asymmetry": 0.79, "Vzz_axis": "along c"}}}, "ground_state": {"method": "r²SCAN", "program": "dft", "energy_above_hull_meV_per_atom": 39, "magnetic_order": "none"}, "notes_on_the_results": {"notes": ["The parameters are for atoms at rest. Velocities are for the γ ray of 77.3 keV. The splitting has the sign of eQVzz, for the ground level's tabulated quadrupole moment Q of +547 mb (Stone, IAEA, INDC(NDS)-0833, 2021).", "At Au the isomer shift comes out as +5.10 mm/s.", "By Löwdin's projections in the DFT code, Au's d orbitals hold 9.81 electrons, and dxy + dx²−y² − (dxz + dyz)/2 − dz² is +0.01, with z along the axis of Vzz. These counts move charge from anions to cations, so they compare only between sites with like neighbours, and to about 0.03 electron. A positive imbalance makes Vzz more positive, but uneven p orbitals, which aren't counted, often outweigh it.", "The isomer shift is against a source in Pt, from the density at the nucleus by a straight line that is fitted to the measured shifts of 12 sites. It misses those by nearly a fifth of their range, so the shift isn't given as a value."]}, "run_times": {"this_property": ["r²SCAN single point with electric field gradients (16 atoms, 640 k-points): 70 s on 4 vCPUs (Intel Xeon).", "r²SCAN single point with electric field gradients on a coarser k-mesh as a check (16 atoms, 288 k-points): 57 s on 4 vCPUs (Intel Xeon).", "r²SCAN single point (16 atoms, 288 k-points): 16 s on 16 vCPUs (AMD EPYC).", "Together these used 13 vCPU-minutes."]}}